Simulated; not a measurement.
{"formula": "Sr2Ca2Sb2O", "space_group": "I4/mmm", "property": "large polarons", "method": {"name": "r²SCAN+rVV10, by Fröhlich's model and Feynman's solution of it, from the band masses, the Born charges and the vibrations at Γ, with the response to a field in r²SCAN", "program": "dft", "known_error": "In our tests on six simple semiconductors and halides, the electrons' coupling lay within 20% of the value that follows from measurements in five (listed by Devreese, arXiv:cond-mat/0004497) and was half of it in CuCl (whose measured phonon we took from memory), and holes, edges of d or f bands and compounds of Pb, Bi or Po weren't tested."}, "notes": ["Spin–orbit coupling is left out. Where an edge is made of the levels of Sb, other than s levels, it can change that carrier's mass severalfold, and the other values change with the mass.", "Masses are in electron masses, at the polar phonons' energy from each band edge, and α is the Fröhlich coupling. The model leaves out short-range forces, which can trap a carrier whatever its α.", "Here k is in the reciprocal vectors of the cell that is given.", "The remaining notes are on the crystal's structure and ground state.", "Without spin–orbit coupling, a narrow gap in r²SCAN+rVV10 of a compound of Sb, Te, Hg or Tl can be too wide as well as too narrow.", "With spin–orbit coupling a gap in r²SCAN+rVV10 is usually too narrow, so it needn't be nearer the real one than the gap without."], "caution": "Some of these results are doubtful; see the notes after them.", "structure": {"cell": {"a": 4.767, "c": 16.871}, "sites": [["Sr", "4e", 0, 0, 0.1654], ["Ca", "4c", 0, 0.5, 0], ["Sb", "4e", 0, 0, 0.3664], ["O", "2a", 0, 0, 0]], "relaxed_in": "r²SCAN+rVV10", "starting_structure": "a calculated one, made by putting other elements into a structure from the Materials Project or the Crystallography Open Database and relaxing it with the learned potential PET-OMat"}, "values": {"electron_frohlich_coupling": 0.888, "electron_polaron_binding_meV": 25, "electron_polaron_mass_m_e": 0.26, "hole_frohlich_coupling": 1.19, "hole_polaron_binding_meV": 33, "hole_polaron_mass_m_e": 0.51, "mean_longitudinal_polar_phonon_meV": 28}, "ground_state": {"method": "r²SCAN+rVV10", "program": "dft", "energy_above_hull_meV_per_atom": 0, "magnetic_order": "none"}, "notes_on_the_results": {"notes": ["ε∞ is 7.40 and ε₀ is 17.1, and 1/ε∞ − 1/ε₀, as a mean over directions, is 0.0768. The longitudinal polar modes that screen most lie between 16 and 43 meV.", "Electrons, at the zone-boundary point k = (0, 0, 1): the conductivity mass is 0.22, and α uses ⟨√m⟩² = 0.25. Summed over the polar modes, α is 0.89, and with a mean phonon of 27 meV the length √(ħ/2mω) is 23.8 Å. The polaron is bound by 24.6 meV, and its mass is 0.26. With the band's anisotropy, the coupling is taken to add to the polaron's mass as α = 1.02 would in a round band. By direction and band, the masses run from about 0.15 to 0.91 or more, so one mass stands for them only roughly.", "Holes, at Γ: the conductivity mass is 0.39, and α uses ⟨√m⟩² = 0.44, over 2 bands. Summed over the polar modes, α is 1.19, and with a mean phonon of 27 meV the length √(ħ/2mω) is 17.9 Å. The polaron is bound by 32.9 meV, and its mass is 0.51. With the band's anisotropy, the coupling is taken to add to the polaron's mass as α = 1.46 would in a round band. By direction and band, the masses run from about 0.13 to 2.5 or more, so one mass stands for them only roughly.", "With so narrow a calculated gap, ε∞ and a light band's mass can be far off, and the polarons' values with them."]}, "run_times": {"this_property": ["r²SCAN+rVV10 finite-difference Γ-point phonons with their ground state (7 atoms, 147 k-points): 38 s on 16 vCPUs (AMD EPYC).", "r²SCAN DFPT permittivity and Born charges with their ground state (7 atoms, 147 k-points, 1,176-point k-mesh for the density and further k-points of its own for the field's response): 1.7 min on 16 vCPUs (Intel Xeon).", "r²SCAN+rVV10 single point with band energies, 2 runs (7 atoms, 75 k-points, bands at 49 k-points): 10 s each on 4 vCPUs (AMD EPYC).", "Together these used 39 vCPU-minutes."]}}